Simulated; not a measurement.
{"formula": "Ni2NbSn", "space_group": "Fm-3m", "property": "sound speeds, the Debye temperature, and rough estimates of the thermal conductivity", "method": {"name": "Christoffel's equation for sound, starting from the crystal as relaxed in BLYP", "program": "dft", "run_in": "BLYP", "by_quantity": ["Debye temperature, longitudinal speed of sound, transverse speed of sound: BLYP, from the elastic constants"], "in_general": "The elastic constants, from strained cells in the ground state's own method, give the speeds and the Debye temperature. Cahill's model gives the conductivity of a glass, and Slack's formula a rough one for the crystal, with no scattering calculated and the anharmonicity guessed from Poisson's ratio. In our test on 51 measured crystals, with r²SCAN's elastic constants, Slack's was typically off by a factor of 2.6, either way. The ground state's own program gives the stresses. Our own scripts fit the elastic constants to them, and apply the published formulas."}, "structure": {"cell": {"a": 6.298}, "sites": [["Ni", "8c", 0.25, 0.25, 0.25], ["Nb", "4a", 0, 0, 0], ["Sn", "4b", 0.5, 0.5, 0.5]], "relaxed_in": "BLYP", "starting_structure": "a measured one from the Crystallography Open Database"}, "values": {"longitudinal_sound_speed_of_a_polycrystal_in_km/s": 4.55, "shear_sound_speed_of_a_polycrystal_in_km/s": 1.67, "Debye_mean_of_the_sound_speeds_in_km/s": 1.78, "highest_sound_speed_in_any_direction_in_km/s": 5.04, "lowest_sound_speed_in_any_direction_in_km/s": 0.83, "acoustic_impedance_of_a_polycrystal_in_MRayl": 39.8, "Debye_temperature_from_the_elastic_constants_in_K": 212, "least_lattice_thermal_conductivity_at_300_K_by_Cahill's_model_in_W/(m_K)": 0.65, "lattice_thermal_conductivity_at_300_K_by_Slack's_formula_in_W/(m_K)": null}, "notes_on_the_results": {"notes": ["Sound, from the elastic constants by the DFT code's BLYP: in a polycrystal 4.55 km/s lengthwise and 1.67 in shear, from a bulk modulus of 149 GPa, a shear modulus of 24.4 GPa and a density of 8.75 g/cm³. Its acoustic impedance is 39.8 MRayl.", "The three waves' speeds in km/s are 4.23, 2.52 and 2.52 along a. Over all directions they range from 0.83 to 5.04.", "Debye temperature: 212 K, from a mean speed of 1.78 km/s, which is over the single crystal's directions and weights the slowest waves most.", "Cahill's model gives 0.65 W/(m K) at 300 K for the conductivity that its lattice would have as a glass, which is roughly the least that it could have.", "In BLYP it is a metal, whose electrons carry and scatter heat, so Slack's estimate is left out."]}, "run_times": {"this_calculation": ["BLYP relaxation in a fixed cell for the elastic constants, 2 runs (4 atoms, 17×17×17 k-mesh, 3 steps): 14 to 25 s each on 16 vCPUs."]}}